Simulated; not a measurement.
{"formula": "NaCa2Si3O8(OH)", "space_group": "P-1", "property": "point defect", "of": {"defect": "Li on Ca's site", "site": ["Ca", "2i", 0.3588, 0.4159, 0.1528]}, "method": {"name": "HSE06 supercell at one k-point, with the atoms held where r²SCAN left them after a search in PBEsol, and corrected for its size", "program": "VASP 6.6.1, with our DFT code for the band gap and the permittivities, and pydefect 0.10.1 for the correction", "known_error": "Only two deep acceptors' levels were checked, which were 0.06 and 0.13 eV deeper than measured; it binds localised holes less deeply than our study in r²SCAN, by up to 2 eV in the widest gaps."}, "notes": ["Only the nearest neighbours are listed, so longer bonds may be left out.", "The remaining notes are on the crystal's structure and ground state.", "The gap in r²SCAN is typically 20 to 30% too narrow, by our tests."], "caution": "Some of these results are doubtful; see the notes after them.", "values": {"host_band_gap_eV": 6.76, "stable_charges": [0, -1], "further_charges_may_be_stable": true, "transition_levels": [{"charges": "0/-1", "above_valence_band_eV": 1.13, "below_conduction_band_eV": 5.63}]}, "structure": {"cell": {"a": 7.027, "b": 7.033, "c": 7.971, "alpha": 102.44, "beta": 95.27, "gamma": 90.71}, "sites": [["Na", "2i", 0.1579, 0.2444, 0.4459], ["Ca", "2i", 0.3572, 0.9049, 0.1441], ["Ca", "2i", 0.3588, 0.4159, 0.1528], ["H", "2i", 0.032, 0.1354, 0.1639], ["Si", "2i", 0.1536, 0.5466, 0.784], ["Si", "2i", 0.1637, 0.0989, 0.7797], ["Si", "2i", 0.3552, 0.7645, 0.5486], ["O", "2i", 0.0405, 0.9946, 0.1858], ["O", "2i", 0.0431, 0.3464, 0.1808], ["O", "2i", 0.1137, 0.3085, 0.7346], ["O", "2i", 0.2256, 0.5895, 0.6022], ["O", "2i", 0.2263, 0.9644, 0.5986], ["O", "2i", 0.3224, 0.6038, 0.9388], ["O", "2i", 0.3267, 0.1125, 0.936], ["O", "2i", 0.3746, 0.7132, 0.3458], ["O", "2i", 0.4461, 0.2028, 0.3296]], "relaxed_in": "r²SCAN", "starting_structure": "a measured one from the Crystallography Open Database"}, "ground_state": {"method": "r²SCAN", "program": "our DFT code", "energy_above_hull_meV_per_atom": 0, "magnetic_order": "none"}, "notes_on_the_results": {"notes": ["Charges from +3 to −1 were calculated, in a supercell of 96 atoms whose images lie 10.0 Å apart. There, at one mean-value k-point, away from Γ, VASP relaxed 16 defect structures with PBEsol, and then, with r²SCAN, the best at each charge that the defect held. A relaxation stops, often at its first step in the second functional, once it is predicted to gain under 4 meV more in the first or 8 meV in the second, and that gain is counted. One that runs out of steps may have up to 50 meV left. The size correction (after Kumagai and Oba) uses a static permittivity of 5.9 to 8.0 by axis. Of two sites it is on the one that is lowest at a charge of −1, by 0.05 eV in PBEsol. Its other charges were started only there, and on another site its levels may differ.", "VASP then ran HSE06 on two of the defect's structures and on the perfect cell, with the atoms held. Those are the states that were stable in r²SCAN or might become so, and the hybrid hasn't tested any other charge. The valence-band top is the perfect cell's highest level, moved by r²SCAN's step from its k-point to the true top, and the gap of 6.8 eV is HSE06's by our DFT code.", "As the Fermi level rises through the gap, the defect's charge goes from 0 to −1. (0/−1) lies 1.13 eV above the valence-band top and 5.63 eV below the conduction-band bottom. No positive state was found to be stable in the gap (but no starting structure put a second hole into the first one's distortion).", "Counting from the valence-band top, the study from r²SCAN's energies, in the same gap, has (0/−1) at 2.14 eV. That study's energy at a charge of 0 isn't plain r²SCAN's, whose self-interaction tends to spread a carrier. The trapped hole's energy is taken from its orbital, as calculated in the same structure without that carrier.", "At a charge of −1, it has 3 O at 2.01 to 2.13 Å, where Ca had 6 O at 2.31 to 2.43 Å (of which 3 O are now 2.61 to 2.82 Å away), and lies 0.4 Å off the site. At a charge of 0, with one unpaired electron and 81% of the atoms' spin on one O, it has 4 O at 2.02 to 2.33 Å, where Ca had 6 O at 2.31 to 2.43 Å (of which 2 O are now 2.61 to 2.77 Å away), and lies 0.5 Å off the site.", "With self-interaction taken out, the study in r²SCAN traps a hole 2.14 eV from the valence-band top, at a charge of 0. Methods can differ by half an eV or more on such a carrier, even on one structure.", "HSE06 often makes so wide a gap too narrow, by a few tenths of an eV or, in the widest, by over 2 eV, so levels may lie further from one edge or both than is given, and one just inside the true gap may be missed."]}, "run_times": {"this_property": ["Our DFT code, r²SCAN single point (32 atoms, 24 k-points): 13 s on 4 vCPUs (Intel Xeon 6975P-C).", "Our DFT code, HSE06 single point with band energies (32 atoms, 18 k-points, bands at 3 k-points): 2.7 min on 16 vCPUs (AMD EPYC).", "Our DFT code, r²SCAN single point with band energies (32 atoms, 48 k-points, bands at 4 k-points): 10 s on 16 vCPUs (AMD EPYC).", "Our DFT code, r²SCAN DFPT Γ-point phonons, permittivity and Born charges with their ground state (32 atoms, 24 k-points, further k-points of its own for the field's response): 69 s on 16 vCPUs (AMD EPYC).", "pydefect, finite-size charge corrections, 25 runs: 2 to 4 s each on 4 vCPUs (AMD EPYC), summing to 61 s.", "Its runs, timed or not, include those on the perfect crystal, and the semilocal search for the defect's structures."]}}